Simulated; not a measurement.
{"formula": "Sc4RuPt3", "space_group": "P4/mmm", "property": "surface energy and work function", "of": {"face": "(1 0 0)", "terminations": ["4 Sc, with RuPt3 at 1.64 Å beneath it as cut", "RuPt3, with 4 Sc at 1.64 Å beneath it as cut"]}, "method": {"name": "r²SCAN on a slab", "program": "dft", "known_error": "In our r²SCAN tests, work functions were 0.2 eV too low on average and up to 0.7 (37 faces of 16 crystals), and five elements' mean surface energies within 21% of measurement; compounds' are untested."}, "notes": ["The surface stress is rough: in our test on one face of a metal, it went from 0.8 to 1.9 N/m with the mesh and the thickness.", "The cut breaks 28.4 Sc–Pt (2.82 to 2.86 Å), 9.5 Sc–Ru (2.78 Å), 9.5 Sc–Sc (3.28 Å) and 7.1 Pt–Pt (3.28 Å) bonds per nm², for the two new faces together.", "The slab's two sides differ, so its energy and stress are their means, and any pair of numbers is in the order of the terminations.", "The slab is bare and stoichiometric. A learned potential (PET-OMat) chose its cut and starting positions, from which r²SCAN relaxed it, with its middle held. A reconstruction may have been missed, and no other thickness was tried.", "The values leave out spin–orbit coupling."], "caution": "Some of these results are doubtful; see the notes after them.", "structure": {"cell": {"a": 3.278, "c": 12.878}, "sites": [["Sc", "2g", 0, 0, 0.1186], ["Sc", "2g", 0, 0, 0.3731], ["Ru", "1c", 0.5, 0.5, 0], ["Pt", "1d", 0.5, 0.5, 0.5], ["Pt", "2h", 0.5, 0.5, 0.2486]], "relaxed_in": "r²SCAN", "starting_structure": "a calculated one from the Alexandria database", "slab": {"atoms": 32, "thickness_A": 13.1, "surface_cell": {"a": 3.28, "b": 12.88, "gamma": 90.0}}}, "values": {"mean_surface_energy_J_per_m2": 2.18, "work_function_eV": [3.57, 4.72], "mean_tensile_surface_stress_averaged_over_directions_N_per_m": 1.5, "outer_atoms_move_out_from_slab_middle_A": [{"Sc": -0.06}, {"Ru": -0.26, "Pt": -0.14}]}, "ground_state": {"method": "r²SCAN", "program": "dft", "energy_above_hull_meV_per_atom": 16, "magnetic_order": "none"}, "notes_on_the_results": {"notes": ["The final run, on a finer mesh than the relaxation's, leaves forces of up to 0.14 eV/Å, so the moves are rough.", "Another cut of this face gives 2.1 J/m²."]}, "run_times": {"this_property": ["The learned potential PET-OMat, first guess at the structure, which DFT may not use (8 atoms): 8 s on 4 vCPUs (AMD EPYC).", "The learned potential PET-OMat, screening and relaxations of candidate slabs, 3 runs (at most 112 atoms): from 24 s (1 face) to 3.7 min (15 faces) on 16 vCPUs, summing to 4.6 min.", "r²SCAN relaxation in a fixed cell, 4 runs (cell with vacuum): from 24 s (16 atoms, 64 k-points, 4 steps) to 96 s (40 atoms, 22 k-points, 5 steps) on 16 vCPUs (Intel Xeon), summing to 4.8 min.", "r²SCAN relaxation in a fixed cell (8 atoms, 121 k-points, cell with vacuum, 4 steps): 27 s on 4 vCPUs (Intel Xeon).", "r²SCAN single point, 5 runs: from 29 s (16 atoms, 864 k-points) to 91 s (32 atoms, 85 k-points, cell with vacuum) on 16 vCPUs (Intel Xeon), summing to 5.8 min.", "r²SCAN single point, 4 runs: from 58 s (16 atoms, 144 k-points, cell with vacuum) to 3.4 min (8 atoms, 1,700 k-points) on 4 vCPUs (Intel Xeon), summing to 9.0 min.", "Together these used 4.7 vCPU-hours.", "These runs were for 5 cuts of its faces together."]}}